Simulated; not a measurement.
{"what": "The least recoil energy that knocks H off a surface, as in sputtering and in the ion step of plasma atomic layer etching", "surface": "β-Si₃N₄(10-10) with 4.5 NH₂ and 4.5 NH per nm²", "kick": "It's given to the H atom, along the outward normal.", "series": "Other records change the material, its ending, the modifier, its coverage, the kicked atoms or the angle.", "method": "Born–Oppenheimer molecular dynamics in plane-wave PAW DFT, with r²SCAN in VASP, a cutoff of 400 eV and no dipole correction. It has Γ alone, Gaussian smearing of 0.08 eV, whose free energy it follows, and the PAW files H, N and Si.", "search": "The kicked atoms are given one common velocity, and the rest start still, at 0 K. Velocity Verlet moves them on VASP's forces, with no thermostat and a time step that keeps each move under about 0.1 Å. As bonds stretch, the electrons are solved again from spin-polarised starts, and a lower state is taken. A trial near the threshold then goes back to about where that state became the lower. The energy that it still gains is added to the outward motion of the kicked atoms and their ligands. A trial ends once the leading atom has turned back, or has come clear, with whatever it carries, by 2.5 Å more than the covalent radii's sum and at least 4 Å, or by 0.8 Å less once it's over the whole slab and pulled by under 0.2 eV/Å. One that does neither in 1.6 ps or 700 steps, or that nears the slab's next image, counts as not leaving. One that is clear counts as leaving if it has energy to spare. That is its kinetic energy along the normal, less the binding that remains and the numerical drift of the total energy, of which a hot molecule, or one with atoms that weren't kicked, is charged only its rise's share. The binding comes from the slab and the fragment calculated apart, each neutral and as it stands. Kicks are tried until one that takes it off and one that doesn't lie within 6%. That assumes that a stronger kick never does less, which can fail where the atom runs into others or can take them with it. Where that seemed likely, a weaker kick was tried too.", "limits": "This is one site and one direction, and counts only the first flight. What leaves is taken to be neutral, and the electrons stay in their lowest state that was found. Their total spin is free to change, which a real flight may be too quick for, and would then cost more. There are no vibrations, which would spread the threshold, and no spin–orbit coupling, which would lower it for a heavy open-shell atom. It isn't the ion energy at which sputtering begins, since an ion passes on only part of its energy, and that has to be turned outwards.", "check_against_measurements": "Three thresholds in r²SCAN were checked against electron-beam damage. A threshold's largest part is the energy to free an atom, which was checked by 24 elements' cohesive energies, without zero-point or spin–orbit terms. In r²SCAN those are a mean of 0.36 eV (6%) off, and the differences between elements 0.51 eV (25%), of which 94% have the right sign. The three thresholds meet the marks that were set beforehand, and those differences miss theirs, of 20%. Neither check has a surface of this sort, so it's unchecked.", "slab": "H₃₀N₅₄Si₃₆, over 132 Å². The slab was cut from the bulk crystal, with six planes of Si. Its lowest layers are held at the bulk's places, and their cut bonds are capped with H. Its top was annealed with the learned potential PET-MAD-S 1.6, and r²SCAN+rVV10 then chose among several forms. Its lattice is r²SCAN+rVV10's, from our DFT code. Its free atoms were relaxed in r²SCAN in VASP, to a largest force of 0.03 eV/Å.", "threshold_in_r²SCAN": {"eV": 5.38, "between_eV": [5.238, 5.526], "found": "as the middle of those two kicks, to within 2.7%", "the_H_leaves_just_above_it_as": "H", "ratio_to_the_frozen_removal_energy": 1.12}, "the_kicked_atoms": {"about": "In r²SCAN, before the kick. Bonds are judged by distance, up to 1.25 times the covalent radii's sum, but none is counted between a compound's cations, and only one for an H on a non-metal. Bader's charges scatter by about 0.1 e between like atoms.", "kicked_mass_Da": 1.0, "depth_of_the_H_under_the_highest_atom_Å": 0.0, "bonds_to_the_rest_Å": {"H–N": [1.02]}, "Bader_charges_e": {"the_kicked_H": 0.41, "mean_of_the_atoms_that_hold_it": {"N": -1.64}}, "the_slab's_gap_on_these_k_points_eV": 4.38}, "frozen_removal_energy": {"about": "The energy to take the kicked atoms far away with every atom frozen, theirs and the slab's, as single points on the r²SCAN structure. The slab and the free atoms are each neutral, and each the lowest that a few starting spins led to. The other methods start from r²SCAN's electronic states, and only rVV10 has long-range dispersion. Nothing relaxes, so it's more than a desorption energy.", "eV": {"r²SCAN": 4.8, "r²SCAN+rVV10": 4.82, "PBEsol": 5.04, "RPBE": 4.66, "HSE06": 4.88}, "the_methods": "agree that it costs energy", "spread_eV": 0.38, "spread_%_of_r²SCAN's": 8.0, "moments_in_r²SCAN_μB": {"free H": 1, "the slab that is left": 1.0}}, "trials_in_r²SCAN": [{"kick_eV": 5.238, "outcome": "the H turned back", "after_fs": 15, "steps_calculated": 27, "highest_rise_Å": 1.44, "gained_by_changes_of_spin_state_eV": 0.03, "drift_of_the_total_energy_%_of_the_kick": 0.6}, {"kick_eV": 5.526, "outcome": "H leaves", "after_fs": 32, "steps_calculated": 50, "highest_rise_Å": 3.15, "kinetic_energy_along_the_normal_eV": 0.25, "binding_that_remains_eV": 0.01, "spare_eV": 0.23, "gained_by_changes_of_spin_state_eV": 0.01, "drift_of_the_total_energy_%_of_the_kick": 0.3}, {"kick_eV": 7.019, "outcome": "H leaves", "after_fs": 12, "steps_calculated": 37, "highest_rise_Å": 2.82, "kinetic_energy_along_the_normal_eV": 1.88, "binding_that_remains_eV": 0.02, "spare_eV": 1.85, "gained_by_changes_of_spin_state_eV": 0.06, "drift_of_the_total_energy_%_of_the_kick": 0.3}], "the_slowest_flight_that_left": {"about": "In r²SCAN, after the kick of 5.526 eV. The rise, the kinetic energy and the pull are along the normal, for the centre of mass of the kicked atoms with any ligands that hung on them, less any that have broken away. Their moment is that within the PAW spheres, which hold only part of it.", "columns": ["fs", "rise_Å", "kinetic_energy_eV", "the_cell's_potential_energy_eV", "pull_back_eV_per_Å", "moment_μB"], "rows": [[1.73, 0.53, 3.95, 1.51, 4.82, 0.0], [4.0, 1.03, 1.52, 3.6, 4.47, 0.0], [8.28, 1.52, 0.33, 4.67, 0.83, 0.31], [15.24, 2.0, 0.25, 4.93, -0.04, 0.37], [22.51, 2.51, 0.26, 4.92, 0.0, 0.38], [29.81, 3.02, 0.25, 4.86, 0.01, 0.38]], "hardest_pull_eV_per_Å": 4.99, "at_a_rise_of_Å": 0.71, "as_H_comes_clear": {"angle_from_the_normal_deg": 45, "kinetic_energy_of_its_sideways_motion_eV": 0.25, "kinetic_energy_of_the_slab_eV": 0.18, "largest_move_of_an_atom_of_the_slab_Å": 0.27}}, "least_energy_of_a_particle_that_could_give_the_kick": {"about": "By the kinematics of one elastic head-on collision, from the r²SCAN threshold. They hold only for one direct hit from behind the atom, as by an electron that has crossed a thin foil, and aren't thresholds for a plasma's ions.", "an_ion_eV": {"He": 8.37, "Ne": 29.7, "Ar": 56.0, "Kr": 115.0, "Xe": 178.0}, "an_electron_keV": 2.47}, "tests_of_the_method": {"The frozen removal energy in r²SCAN on a shifted 2×2 mesh": {"eV": 4.8, "difference_eV": 0.0, "difference_%": 0.0}}, "structure": {"about": "In Å, with atoms counted from 0.", "cell": [[11.558, 0.0, 0.0], [-1.572, 11.451, 0.0], [0.0, 0.0, 23.1]], "symbols": ["Si", "Si", "Si", "Si", "Si", "Si", "N", "N", "N", "N", "N", "N", "N", "N", "N", "N", "N", "N", "N", "N", "N", "N", "N", "N", "Si", "Si", "Si", "Si", "Si", "Si", "Si", "Si", "Si", "Si", "Si", "Si", "N", "N", "N", "N", "N", "N", "N", "N", "N", "N", "N", "N", "Si", "Si", "Si", "Si", "Si", "Si", "Si", "Si", "Si", "Si", "Si", "Si", "N", "N", "N", "N", "N", "N", "N", "N", "N", "N", "N", "N", "N", "N", "N", "N", "N", "N", "Si", "Si", "Si", "Si", "Si", "Si", "H", "H", "H", "H", "H", "H", "H", "H", "H", "H", "H", "H", "H", "H", "H", "H", "H", "H", "N", "N", "N", "N", "N", "N", "H", "H", "H", "H", "H", "H", "H", "H", "H", "H", "H", "H"], "positions": [[8.683, 2.225, 3.477], [10.872, 0.317, 3.477], [6.495, 4.134, 3.477], [-0.071, 9.859, 3.477], [2.118, 7.951, 3.477], [4.306, 6.042, 3.477], [5.232, 0.477, 3.956], [5.848, 10.02, 3.956], [3.044, 2.386, 3.956], [8.037, 8.111, 3.956], [10.225, 6.203, 3.956], [0.855, 4.294, 3.956], [7.058, 2.571, 3.975], [9.247, 0.663, 3.975], [4.87, 4.48, 3.975], [9.863, 10.205, 3.975], [0.493, 8.297, 3.975], [2.681, 6.388, 3.975], [3.159, 9.145, 4.179], [5.348, 7.237, 4.179], [0.971, 11.054, 4.179], [7.536, 5.328, 4.179], [9.725, 3.42, 4.179], [0.355, 1.511, 4.179], [2.614, 10.729, 4.629], [4.802, 8.82, 4.629], [1.998, 1.186, 4.629], [6.991, 6.912, 4.629], [9.18, 5.004, 4.629], [-0.19, 3.095, 4.629], [6.138, 1.516, 4.997], [6.754, 11.059, 4.997], [3.95, 3.425, 4.997], [8.943, 9.15, 4.997], [-0.427, 7.242, 4.997], [1.761, 5.333, 4.997], [7.251, 0.6, 5.944], [7.867, 10.143, 5.944], [5.063, 2.509, 5.944], [10.056, 8.235, 5.944], [0.686, 6.326, 5.944], [2.874, 4.417, 5.944], [2.74, 10.808, 6.358], [4.929, 8.9, 6.358], [2.124, 1.266, 6.358], [7.117, 6.991, 6.358], [9.306, 5.083, 6.358], [-0.064, 3.174, 6.359], [3.856, 9.885, 7.311], [6.044, 7.977, 7.311], [3.24, 0.342, 7.311], [8.233, 6.068, 7.311], [10.421, 4.159, 7.311], [1.051, 2.251, 7.311], [7.369, 0.724, 7.671], [7.985, 10.267, 7.671], [5.181, 2.633, 7.671], [10.174, 8.358, 7.671], [0.804, 6.45, 7.671], [2.992, 4.541, 7.671], [6.814, 2.299, 8.145], [9.002, 0.39, 8.145], [4.625, 4.207, 8.145], [9.618, 9.933, 8.145], [0.248, 8.024, 8.144], [2.437, 6.116, 8.145], [2.963, 8.842, 8.369], [5.151, 6.934, 8.369], [0.774, 10.751, 8.369], [7.34, 5.026, 8.369], [9.528, 3.117, 8.369], [0.158, 1.209, 8.369], [4.758, 10.96, 8.307], [6.947, 9.051, 8.307], [4.142, 1.417, 8.307], [9.136, 7.143, 8.307], [-0.235, 5.234, 8.307], [1.954, 3.326, 8.307], [1.333, 9.176, 8.847], [3.522, 7.267, 8.847], [-0.855, 11.084, 8.847], [5.71, 5.359, 8.847], [7.899, 3.45, 8.847], [10.087, 1.542, 8.847], [4.838, 0.961, 3.159], [5.454, 10.504, 3.159], [2.649, 2.87, 3.159], [7.642, 8.595, 3.159], [9.831, 6.686, 3.159], [0.461, 4.778, 3.159], [8.768, 2.326, 2.0], [10.956, 0.417, 2.0], [6.58, 4.234, 2.0], [0.014, 9.96, 2.0], [2.203, 8.051, 2.0], [4.391, 6.142, 2.0], [5.144, 10.5, 9.126], [7.333, 8.591, 9.126], [4.529, 0.957, 9.126], [9.522, 6.682, 9.125], [0.152, 4.774, 9.126], [2.341, 2.865, 9.125], [1.282, 8.915, 10.555], [3.471, 7.006, 10.555], [-0.906, 10.824, 10.555], [5.659, 5.098, 10.555], [7.847, 3.189, 10.555], [10.036, 1.281, 10.555], [6.934, 3.431, 10.94], [9.123, 1.521, 10.941], [4.747, 5.341, 10.941], [9.74, 11.065, 10.941], [0.369, 9.158, 10.94], [2.558, 7.246, 10.942], [1.991, 9.428, 11.074], [4.18, 7.519, 11.074], [-0.198, 11.337, 11.074], [6.368, 5.611, 11.073], [8.555, 3.702, 11.074], [10.744, 1.793, 11.074]], "held_atoms": [0, 1, 2, 3, 4, 5, 6, 7, 8, 9, 10, 11, 12, 13, 14, 15, 16, 17, 18, 19, 20, 21, 22, 23, 24, 25, 26, 27, 28, 29, 30, 31, 32, 33, 34, 35, 84, 85, 86, 87, 88, 89, 90, 91, 92, 93, 94, 95], "kicked_atoms": [114], "direction_of_the_kick": [0, 0, 1], "moves_of_over_0.2_Å_by_the_end_of_the_trial_at_5.526_eV": {"H 112": [-0.07, -0.24, 0.09], "H 114": [-1.86, -1.15, 3.15]}}, "run_times": ["r²SCAN relaxation in VASP (120 atoms): 245 s on 32 vCPUs (AMD EPYC).", "single point in VASP (r²SCAN), 6 runs (119 to 120 atoms): 67 to 268 s each on 32 vCPUs (AMD EPYC, Intel Xeon).", "single points of a free atom or molecule in VASP, in several spin states (r²SCAN) (1 atoms): 19 s on 16 vCPUs (Intel Xeon).", "a leg of a r²SCAN trajectory in VASP, 3 runs (120 atoms): 1,440 to 3,337 s each on 32 vCPUs (AMD EPYC, Intel Xeon).", "single points in VASP (r²SCAN, r²SCAN+rVV10, PBEsol, RPBE), 2 runs (119 to 120 atoms): 114 to 151 s each on 32 vCPUs (AMD EPYC).", "single points of a free atom or molecule in VASP, in several spin states (r²SCAN, r²SCAN+rVV10, PBEsol, RPBE) (1 atoms): 44 s on 16 vCPUs (Intel Xeon).", "r²SCAN single point in VASP, with Bader's charges by critic2 (120 atoms): 107 s on 32 vCPUs (AMD EPYC).", "single points in VASP (r²SCAN, HSE06), 2 runs (119 to 120 atoms): 236 to 685 s each on 32 vCPUs (AMD EPYC, Intel Xeon).", "single points of a free atom or molecule in VASP, in several spin states (r²SCAN, HSE06) (1 atoms): 64 s on 16 vCPUs (AMD EPYC)."]}